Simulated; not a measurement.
{"formula": "Lu5Si3", "space_group": "P6_3/mcm", "property": "relaxed structure and ground state", "method": {"name": "BLYP", "program": "dft", "in_general": "The crystal is relaxed with density functional theory in a plane-wave PAW code, using BLYP, a GGA functional, with spin. DFT starts from a learned potential's guess (PET-MAD or PET-OMat) where that lies near the starting structure, and from the starting structure too where the guess goes far. A few collinear magnetic orders are tried wherever a moment survives, and the relaxation keeps the starting symmetry unless such an order lowers it. All this is at 0 K, for perfectly ordered crystals, without zero-point energy, spin–orbit coupling, a Hubbard U or long-range dispersion forces."}, "structure": {"cell": {"a": 8.288, "c": 6.278}, "sites": [["Lu", "4d", "1/3", "2/3", 0], ["Lu", "6g", 0.241, 0, 0.25], ["Si", "6g", 0.6065, 0, 0.25]], "relaxed_in": "BLYP", "starting_structure": "a measured one from the Crystallography Open Database", "before_relaxation": {"space_group": "P6_3/mcm", "cell": {"a": 8.2, "c": 6.142}, "sites": [["Lu", "4d", "1/3", "2/3", 0], ["Lu", "6g", 0.2412, 0, 0.25], ["Si", "6g", 0.6045, 0, 0.25]]}}, "values": {"volume_Å3_per_atom": 23.34, "density_g_per_cm3": 8.53, "formation_energy_eV_per_atom": -0.592, "band_gap_eV": 0.0, "magnetic_order": "none"}, "measured": ["Measured at an unlisted temperature: a = 8.200 Å and c = 6.142 Å (Zeitschrift für Naturforschung B 59, 969, 2004; COD 7222809). The relaxed volume is 4.4% larger. In the measured cell, the relaxed fractional coordinates put every atom within 0.02 Å of its measured place."], "notes_on_the_results": {"notes": ["Relaxed Lu₅Si₃: space group P6_3/mcm, 16 atoms in the primitive cell, 23.34 Å³ per atom, 8.53 g/cm³", "Neighbours: Lu1 has 6 Si at 2.99 Å and 8 Lu (2 at 3.14 and 6 at 3.58 Å). Lu2 has 5 Si (2 at 2.85, 1 at 3.03 and 2 at 3.38 Å) and 6 Lu (2 at 3.46 and 4 at 3.58 Å). Si has 9 Lu at 2.85 to 3.38 Å. The shortest Si–Si distance is 3.60 Å.", "Formation energy: −0.592 eV per atom, from hcp Lu (space group P6_3/mmc) and Si (space group Fd-3m).", "Magnetism: no moments. No lower state came from starting with parallel spins.", "Band gap (BLYP): none, so it is a metal. The density of states at the Fermi level, averaged over about 0.1 eV, is 0.51 per eV per atom."]}, "run_times": {"this_calculation": ["The learned potential PET-MAD, first guess at the structure, which DFT may not use (16 atoms): 11 s on 4 vCPUs (AMD EPYC).", "BLYP single point, 5 runs (16 atoms): from 20 s (36 k-points, spin-polarised) to 38 s (150 k-points, spin-polarised, light settings) on 4 vCPUs (Intel Xeon), summing to 2.4 min.", "BLYP relaxation (16 atoms, 150 k-points, 6 steps): 11 s on 16 vCPUs (Intel Xeon).", "BLYP single point with band energies (16 atoms, 175 k-points, bands at 78 k-points): 17 s on 16 vCPUs (AMD EPYC).", "Together these used 18 vCPU-minutes."]}}